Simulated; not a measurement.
{"material": "amorphous Zr₀.₇La₀.₃O₁.₁₃N₀.₄₈ on monolayer MoS₂", "family": "amorphous insulators on monolayer channels", "design": {"channel": "MoS2", "host": "Zr", "guest": "La", "share": 0.3, "nitrogen": 0.3}, "what": "one periodic stack of amorphous Zr₀.₇La₀.₃O₁.₁₃N₀.₄₈ and monolayer MoS₂, with two interfaces", "formula": "La12Mo12Zr28H8N20O48S24", "method": "A stack is periodic, with one perfect trigonal prismatic sheet of 12 formula units between the two faces of a film of the insulator. The film was melted and quenched alone by the learned potential PET-MAD, with every mass set to 25 u, and four hydrogens on each face, which extra anions balance (two H₂O in an oxide). Restraints kept it within 21 Å, the anions apart, and each hydrogen on an anion near its face. That potential, with D3's dispersion, laid the sheet on the film and set the stack's height. Then r²SCAN+rVV10 relaxed its atoms for up to about eight steps at Γ, and r²SCAN at one other k-point lined up the sheet and the film's middle by the potentials at their atoms. The insulator's edges are medians over 6 cells of the glass alone, which PET-MAD quenched and r²SCAN relaxed. They are from PBE0 with 1/ε∞ of exact exchange, in one snapshot of PET-MAD's zero-point and 300 K vibrations. The sheet is cut from the 2H crystal, as r²SCAN+rVV10 relaxes that. Its edges are the free sheet's in HSE06, each moved as spin–orbit coupling moves r²SCAN's. The code is our DFT code, but for the crystal, the spin–orbit shifts and the glass's ε∞, which are VASP's.", "check_against_measurements": {"summary": "This method failed its check, against 20 barriers for holes by photoemission on MoS₂ and WS₂ of one or more layers. A change of insulator was 1.31 eV off (root mean square), where 0.5 was allowed and predicting no change gives 1.28. The values were 1.0 eV off, and the worst, one each of TiO₂ and ZnO, 2.5 eV. Three changes of channel on silica were 0.95 eV off, against 0.57. Six conduction edges by internal photoemission were from 0.4 eV too low to 1.4 eV too high. These figures are from before hydrogen was tethered to the anions in the melt. The channel's gap, which the barrier for electrons subtracts, is unchecked, as are the density, the permittivity and the bonds.", "properties": {}}, "caveats": ["The barriers rest on the dipoles of the film's faces, which the potential and the assumed amount of hydrogen set, and the standard errors leave that out. The potential feels no long-range field, and nothing keeps a film unpolarised. So a stack's barriers are for the film's middle, between faces whose own can differ by 2 eV. An insulator that is grown on a sheet may meet it quite differently, and its screening of the sheet's gap isn't included.", "A stack has a gap if r²SCAN gives it over 0.3 eV at its one k-point. The others are averaged in, and the mean is unsound if they are the majority.", "By our own rule, a cell is partly crystallised if its cations' strongest Bragg peak is over half a perfect crystal's. Glassy ones have 0.15 to 0.4 of it, and some lie between.", "The hybrid's gaps of these glasses can miss those of real films by about 2 eV either way. Silica's is 9.9 eV against a measured 8.9 (Afanas'ev and Stesmans, 2000).", "The quick quench leaves defects in some films, such as molecules of water, or silicon with under four anions."], "against_photoemission": "This very pair wasn't compared. In the check's ZrO₂ on monolayer MoS₂, the barrier for holes is 1.51 eV below one group's measured value. In the check's ZrO₂ on multilayer MoS₂, the barrier for holes is 0.23 eV above one group's measured value. Those two groups' measurements conflict by about 1.7 eV, once the calculated change with thickness is allowed for. Nitrogen moves the valence edge, and this design may miss by another amount.", "this_stack": {"electron_barrier_ev": 2.707, "hole_barrier_ev": -0.92, "r2scan_gap_at_one_k_point_ev": 0.534}, "mean_of_all_stacks": {"electron_barrier_ev": 2.581, "hole_barrier_ev": -0.789, "percent_with_a_gap": 93.75}, "partly_crystallised": false, "strongest_bragg_peak_of_the_cations": 0.265, "closest_pair_across_without_hydrogen": {"atoms": "S–N", "angstrom": 2.78}, "hydrogens_on_no_anion": 0, "oxygens_with_two_or_more_hydrogens": 0, "quench_ps": 14.1, "structure_from_learned_potential": {"lattice_angstrom": [[11.0, 0.0, 0.0], [-5.5, 9.526, 0.0], [0.0, 0.0, 23.348]], "sites_fractional": [["Mo", 0.165, 0.6733, 0.0604], ["S", 0.8347, 0.3428, 0.9925], ["S", 0.8293, 0.3368, 0.1266], ["Mo", 0.3324, 0.0069, 0.0602], ["S", 0.9983, 0.674, 0.9938], ["S", 0.9992, 0.6742, 0.1273], ["Mo", 0.1663, 0.1732, 0.062], ["S", 0.8283, 0.8349, 0.9946], ["S", 0.8301, 0.8405, 0.1271], ["Mo", 0.3321, 0.5066, 0.0616], ["S", 0.0025, 0.1758, 0.9953], ["S", 0.9958, 0.1722, 0.1269], ["Mo", 0.4958, 0.8364, 0.0576], ["S", 0.166, 0.5066, 0.9944], ["S", 0.1643, 0.5074, 0.1278], ["Mo", 0.4986, 0.3393, 0.061], ["S", 0.1658, 0.0073, 0.9952], ["S", 0.1657, 0.0063, 0.128], ["Mo", 0.6641, 0.6714, 0.0614], ["S", 0.33, 0.3391, 0.9958], ["S", 0.3328, 0.3403, 0.1283], ["Mo", 0.8315, 0.0047, 0.059], ["S", 0.4975, 0.6685, 0.9931], ["S", 0.4993, 0.6758, 0.1273], ["Mo", 0.6646, 0.1763, 0.0571], ["S", 0.3287, 0.8388, 0.9926], ["S", 0.3336, 0.8405, 0.1261], ["Mo", 0.8327, 0.5058, 0.0611], ["S", 0.4957, 0.1739, 0.9922], ["S", 0.5001, 0.1726, 0.1263], ["Mo", 0.9972, 0.8398, 0.061], ["S", 0.668, 0.5065, 0.9955], ["S", 0.6657, 0.5052, 0.1283], ["Mo", 0.9982, 0.3411, 0.0608], ["S", 0.6656, 0.0062, 0.9909], ["S", 0.6618, 0.0082, 0.1195], ["O", 0.2502, 0.0486, 0.4346], ["Zr", 0.8279, 0.1046, 0.5526], ["N", 0.5146, 0.7464, 0.4331], ["Zr", 0.3395, 0.9947, 0.3684], ["O", 0.2918, 0.3197, 0.6075], ["O", 0.5894, 0.032, 0.7196], ["N", 0.9819, 0.5952, 0.2778], ["O", 0.6541, 0.0081, 0.8407], ["N", 0.7909, 0.9449, 0.6169], ["Zr", 0.4189, 0.6814, 0.5098], ["O", 0.9847, 0.8269, 0.7448], ["O", 0.2129, 0.7835, 0.7927], ["O", 0.0533, 0.0879, 0.3669], ["O", 0.8246, 0.4323, 0.6169], ["Zr", 0.6555, 0.2606, 0.5845], ["O", 0.9908, 0.2787, 0.5947], ["O", 0.7196, 0.9239, 0.3528], ["O", 0.8882, 0.8699, 0.2684], ["Zr", 0.9362, 0.4157, 0.3288], ["O", 0.0591, 0.6227, 0.6918], ["La", 0.1031, 0.6323, 0.4581], ["O", 0.8707, 0.3545, 0.7161], ["Zr", 0.7047, 0.284, 0.4449], ["La", 0.6613, 0.6144, 0.4331], ["La", 0.0518, 0.4984, 0.7864], ["O", 0.4166, 0.161, 0.5693], ["La", 0.7798, 0.5377, 0.6981], ["N", 0.713, 0.3113, 0.2915], ["Zr", 0.1667, 0.3493, 0.5354], ["Zr", 0.9432, 0.7558, 0.313], ["N", 0.8652, 0.557, 0.8102], ["La", 0.4618, 0.8375, 0.7791], ["Zr", 0.6169, 0.9615, 0.4213], ["O", 0.7532, 0.9756, 0.4825], ["Zr", 0.3898, 0.4345, 0.8108], ["O", 0.6453, 0.8066, 0.7131], ["O", 0.2163, 0.5301, 0.6017], ["O", 0.1024, 0.8292, 0.4915], ["O", 0.5023, 0.9846, 0.3338], ["O", 0.3033, 0.0478, 0.711], ["Zr", 0.596, 0.9186, 0.6484], ["N", 0.6988, 0.9705, 0.2425], ["Zr", 0.8708, 0.9226, 0.6998], ["N", 0.1667, 0.3172, 0.8279], ["O", 0.392, 0.6015, 0.7794], ["N", 0.517, 0.4447, 0.8765], ["N", 0.697, 0.6032, 0.2888], ["O", 0.8923, 0.7563, 0.3933], ["Zr", 0.7541, 0.1844, 0.7648], ["La", 0.3882, 0.546, 0.6713], ["O", 0.7528, 0.1713, 0.3886], ["O", 0.5803, 0.5312, 0.627], ["O", 0.2535, 0.2997, 0.2854], ["Zr", 0.3352, 0.0009, 0.5052], ["O", 0.3193, 0.315, 0.4972], ["O", 0.6277, 0.3725, 0.515], ["O", 0.1305, 0.4061, 0.7057], ["O", 0.3234, 0.2993, 0.7408], ["O", 0.4443, 0.7027, 0.2984], ["O", 0.0981, 0.0123, 0.5574], ["Zr", 0.4723, 0.227, 0.7348], ["Zr", 0.101, 0.2251, 0.7387], ["La", 0.9876, 0.969, 0.4542], ["O", 0.9209, 0.2412, 0.2939], ["O", 0.8279, 0.7565, 0.5219], ["O", 0.9056, 0.4507, 0.4103], ["O", 0.5791, 0.4478, 0.7672], ["Zr", 0.6993, 0.1185, 0.3013], ["O", 0.3602, 0.787, 0.6853], ["Zr", 0.6734, 0.412, 0.8381], ["O", 0.5443, 0.5829, 0.521], ["O", 0.8803, 0.3009, 0.8328], ["N", 0.9699, 0.9433, 0.8756], ["Zr", 0.0071, 0.4439, 0.6389], ["N", 0.1878, 0.8801, 0.6232], ["Zr", 0.6631, 0.7974, 0.2876], ["N", 0.4964, 0.7375, 0.5976], ["Zr", 0.0086, 0.7875, 0.5702], ["O", 0.1662, 0.8848, 0.3102], ["N", 0.2395, 0.5155, 0.4744], ["O", 0.0196, 0.1863, 0.4953], ["La", 0.2417, 0.7248, 0.2802], ["N", 0.0704, 0.0803, 0.6783], ["O", 0.8577, 0.7415, 0.6388], ["La", 0.2718, 0.2659, 0.3941], ["O", 0.4071, 0.1908, 0.3374], ["O", 0.1563, 0.5147, 0.3357], ["Zr", 0.3625, 0.6056, 0.3767], ["O", 0.2677, 0.7722, 0.384], ["Zr", 0.4691, 0.3838, 0.5552], ["N", 0.3346, 0.8151, 0.5231], ["O", 0.7973, 0.2701, 0.516], ["O", 0.5807, 0.2946, 0.6648], ["O", 0.0554, 0.625, 0.5699], ["O", 0.6472, 0.4069, 0.3985], ["Zr", 0.6902, 0.7274, 0.5869], ["N", 0.8888, 0.0843, 0.7603], ["La", 0.9039, 0.1071, 0.8668], ["N", 0.6429, 0.0766, 0.5915], ["Zr", 0.5834, 0.3822, 0.3185], ["La", 0.0162, 0.7791, 0.8461], ["N", 0.4577, 0.4932, 0.3726], ["Zr", 0.2641, 0.742, 0.6038], ["La", 0.0237, 0.1138, 0.2736], ["Zr", 0.2199, 0.0948, 0.6251], ["N", 0.5906, 0.2191, 0.8002], ["Zr", 0.1614, 0.8354, 0.7138], ["N", 0.5075, 0.0707, 0.4507], ["H", 0.9178, 0.5523, 0.2431], ["H", 0.6886, 0.9735, 0.1997], ["H", 0.7252, 0.5987, 0.247], ["H", 0.2845, 0.3972, 0.2783], ["H", 0.0035, 0.9572, 0.9172], ["H", 0.1579, 0.3393, 0.8699], ["H", 0.4928, 0.434, 0.9186], ["H", 0.6165, 0.0513, 0.8657]]}, "structure_after_r2scan": {"lattice_angstrom": [[11.0, 0.0, 0.0], [-5.5, 9.526, 0.0], [0.0, 0.0, 23.348]], "sites_fractional": [["Mo", 0.1757, 0.7181, 0.0656], ["S", 0.8445, 0.3875, 0.9976], ["S", 0.842, 0.3842, 0.1322], ["Mo", 0.3434, 0.0517, 0.0661], ["S", 0.0095, 0.719, 0.9981], ["S", 0.0092, 0.7189, 0.1328], ["Mo", 0.1765, 0.2182, 0.0665], ["S", 0.8417, 0.8823, 0.9977], ["S", 0.8434, 0.8862, 0.1328], ["Mo", 0.3425, 0.5515, 0.0665], ["S", 0.0108, 0.2183, 0.9984], ["S", 0.0067, 0.2164, 0.132], ["Mo", 0.5089, 0.8837, 0.0645], ["S", 0.177, 0.5519, 0.9987], ["S", 0.175, 0.5517, 0.1333], ["Mo", 0.5094, 0.3848, 0.0661], ["S", 0.1767, 0.052, 1.0], ["S", 0.1753, 0.0507, 0.1334], ["Mo", 0.6771, 0.7193, 0.0667], ["S", 0.3416, 0.3847, 0.9999], ["S", 0.3434, 0.3851, 0.1336], ["Mo", 0.8411, 0.0489, 0.0643], ["S", 0.5094, 0.7161, 0.9985], ["S", 0.5106, 0.72, 0.1333], ["Mo", 0.6763, 0.2205, 0.0636], ["S", 0.3418, 0.8847, 0.9985], ["S", 0.3436, 0.8839, 0.1326], ["Mo", 0.8437, 0.5521, 0.0657], ["S", 0.5076, 0.2189, 0.998], ["S", 0.5112, 0.2186, 0.1325], ["Mo", 0.0077, 0.8847, 0.0655], ["S", 0.6774, 0.5524, 0.9997], ["S", 0.6769, 0.5515, 0.1332], ["Mo", 0.0093, 0.3858, 0.0654], ["S", 0.6747, 0.0511, 0.9966], ["S", 0.6739, 0.0539, 0.1289], ["O", 0.2442, 0.0425, 0.4351], ["Zr", 0.8222, 0.0827, 0.5519], ["N", 0.4896, 0.7283, 0.4287], ["Zr", 0.3522, 0.0051, 0.3688], ["O", 0.2898, 0.3013, 0.6032], ["O", 0.586, 0.0104, 0.72], ["N", 0.9831, 0.6235, 0.2799], ["O", 0.6517, 0.9885, 0.8413], ["N", 0.784, 0.9207, 0.6165], ["Zr", 0.4072, 0.6567, 0.5061], ["O", 0.983, 0.8052, 0.741], ["O", 0.2054, 0.7565, 0.7928], ["O", 0.0378, 0.0371, 0.357], ["O", 0.8198, 0.4083, 0.6137], ["Zr", 0.6474, 0.2368, 0.5826], ["O", 0.985, 0.2571, 0.5917], ["O", 0.7108, 0.8722, 0.3614], ["O", 0.8741, 0.8476, 0.2641], ["Zr", 0.928, 0.4271, 0.3219], ["O", 0.0516, 0.5986, 0.6907], ["La", 0.0953, 0.6209, 0.4492], ["O", 0.8656, 0.3318, 0.7146], ["Zr", 0.6972, 0.2716, 0.4401], ["La", 0.6656, 0.6288, 0.4246], ["La", 0.0542, 0.4796, 0.7841], ["O", 0.4107, 0.1414, 0.5666], ["La", 0.7762, 0.5136, 0.6948], ["N", 0.7062, 0.3167, 0.2937], ["Zr", 0.1585, 0.3288, 0.5315], ["Zr", 0.9831, 0.8068, 0.3185], ["N", 0.8662, 0.5402, 0.8112], ["La", 0.4616, 0.8131, 0.7784], ["Zr", 0.618, 0.9426, 0.4251], ["O", 0.7396, 0.9353, 0.4866], ["Zr", 0.3869, 0.4117, 0.81], ["O", 0.6402, 0.7876, 0.715], ["O", 0.2118, 0.5092, 0.5984], ["O", 0.1072, 0.8179, 0.493], ["O", 0.4835, 0.9767, 0.3156], ["O", 0.2977, 0.0265, 0.7128], ["Zr", 0.5915, 0.8956, 0.6477], ["N", 0.7124, 0.9766, 0.2448], ["Zr", 0.8665, 0.8981, 0.6966], ["N", 0.1656, 0.2865, 0.8287], ["O", 0.3775, 0.5723, 0.7791], ["N", 0.5186, 0.4284, 0.8772], ["N", 0.6588, 0.5907, 0.2843], ["O", 0.9106, 0.741, 0.3964], ["Zr", 0.7524, 0.1628, 0.7632], ["La", 0.3817, 0.5175, 0.6675], ["O", 0.7342, 0.1377, 0.3837], ["O", 0.5771, 0.5086, 0.621], ["O", 0.2155, 0.2932, 0.2844], ["Zr", 0.3293, 0.9815, 0.5026], ["O", 0.3118, 0.2992, 0.4928], ["O", 0.6221, 0.3452, 0.5124], ["O", 0.126, 0.382, 0.7032], ["O", 0.3242, 0.2835, 0.7384], ["O", 0.4346, 0.6936, 0.296], ["O", 0.0897, 0.9934, 0.5585], ["Zr", 0.47, 0.2041, 0.7344], ["Zr", 0.0994, 0.2016, 0.7365], ["La", 0.9878, 0.9458, 0.4575], ["O", 0.9131, 0.2506, 0.2897], ["O", 0.8287, 0.734, 0.5198], ["O", 0.8951, 0.4257, 0.4064], ["O", 0.5769, 0.4249, 0.7667], ["Zr", 0.687, 0.123, 0.2984], ["O", 0.3511, 0.769, 0.6853], ["Zr", 0.6733, 0.3934, 0.8366], ["O", 0.5425, 0.5684, 0.5146], ["O", 0.8802, 0.2802, 0.8324], ["N", 0.9727, 0.9263, 0.8919], ["Zr", 0.0043, 0.4245, 0.6359], ["N", 0.1879, 0.8615, 0.6218], ["Zr", 0.6506, 0.7824, 0.2871], ["N", 0.489, 0.7141, 0.5968], ["Zr", 0.005, 0.7642, 0.5702], ["O", 0.1897, 0.9147, 0.3014], ["N", 0.2277, 0.494, 0.4697], ["O", 0.0114, 0.1658, 0.4905], ["La", 0.2527, 0.7449, 0.2805], ["N", 0.0653, 0.0597, 0.6767], ["O", 0.8509, 0.7198, 0.6368], ["La", 0.2444, 0.2472, 0.3916], ["O", 0.3947, 0.1958, 0.3378], ["O", 0.1462, 0.5269, 0.3387], ["Zr", 0.3479, 0.5836, 0.3723], ["O", 0.2525, 0.787, 0.3824], ["Zr", 0.4664, 0.3662, 0.5481], ["N", 0.338, 0.801, 0.5216], ["O", 0.7771, 0.2304, 0.51], ["O", 0.5773, 0.2697, 0.6647], ["O", 0.0529, 0.6054, 0.569], ["O", 0.6465, 0.4117, 0.4012], ["Zr", 0.6849, 0.7055, 0.5821], ["N", 0.8889, 0.0632, 0.7611], ["La", 0.906, 0.092, 0.8643], ["N", 0.6407, 0.0561, 0.5927], ["Zr", 0.5684, 0.3853, 0.3222], ["La", 0.0079, 0.7678, 0.8377], ["N", 0.4442, 0.4744, 0.3683], ["Zr", 0.2644, 0.7236, 0.6006], ["La", 0.9935, 0.1003, 0.2693], ["Zr", 0.2177, 0.0763, 0.6228], ["N", 0.5913, 0.1997, 0.8006], ["Zr", 0.1669, 0.8131, 0.7109], ["N", 0.4982, 0.0535, 0.4428], ["H", 0.9121, 0.5902, 0.247], ["H", 0.7452, 0.9862, 0.2035], ["H", 0.7441, 0.6149, 0.2583], ["H", 0.2832, 0.3872, 0.2725], ["H", 0.0686, 0.9931, 0.9102], ["H", 0.1659, 0.3065, 0.8719], ["H", 0.5171, 0.4611, 0.9177], ["H", 0.6138, 0.0403, 0.8604]]}, "definitions": "The barrier for holes is the channel's valence edge less the insulator's, and that for electrons is the insulator's conduction edge less the channel's. By our own rule, the glass's valence edge passes over one filled level for every 20 anions, which in oxides usually puts it 0.2 to 0.7 eV under the highest, and with nitrogen can put it further. Its conduction edge passes over up to as many empty levels that are spread over fewer than ten atoms.", "run_times": ["r²SCAN and HSE06 on the channel in our DFT code, 2 runs (3 to 12 atoms): 8 to 30 s each on 16 vCPUs (AMD EPYC, Intel Xeon).", "melt, quench and vibrations of the glass with PET-MAD, 6 runs (97 atoms): 1,765 to 2,330 s each on 4 vCPUs (AMD EPYC).", "r²SCAN relaxation of the glass in our DFT code, 6 runs (97 atoms): 179 to 598 s each on 16 vCPUs (AMD EPYC).", "levels of the glass in our DFT code, once with HSE06 and twice with dielectric-dependent PBE0, 6 runs (97 atoms): 242 to 508 s each on 16 vCPUs (AMD EPYC, Intel Xeon).", "melt and quench of the film with PET-MAD, 16 runs (116 atoms): 1,036 to 2,234 s each on 4 vCPUs (AMD EPYC, Intel Xeon).", "relaxation of the sheet on the film with PET-MAD and D3, 16 runs (152 atoms): 264 to 747 s each on 4 vCPUs (AMD EPYC, Intel Xeon).", "r²SCAN+rVV10 relaxation of the stack in our DFT code, 16 runs (152 atoms): 82 to 581 s each on 16 vCPUs (AMD EPYC, Intel Xeon)."]}